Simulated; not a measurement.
{"series": "Au adatoms on bare faces of compounds and semiconductors", "what_changes": "the substrate", "about": "These values are gathered from the members' own records, and the series may have further members that aren't given here. A pair of members is compared in the methods that have both. The methods disagree on it if two put it in opposite orders, each by more than any stated margin, and it's otherwise too close to tell if one is within that margin. Signs are counted likewise. A percentage is null where the mean size is within the margin. Agreement between methods doesn't show that they're right.", "quantities": [{"quantity": "barrier for hopping, in the easiest direction, in eV"}, {"quantity": "barrier for hopping, in any other direction, in eV"}, {"quantity": "adsorption energy, in eV", "methods_and_checks": ["Plane-wave PAW in the DFT code. Sites and paths were searched on a learned potential that was corrected to each member's first method, and were converged in every semilocal one, while any hybrid's values are single points. An adsorption energy is from the clean slab and the free atom, and is negative where the atom binds. Against 26 measured adsorption energies of metal atoms, nearly all on metals, r²SCAN+rVV10's median error is 26% (0.53 eV; always guessing the measured median gives 15%), and it binds too strongly in 21. That misses our mark of 10%."], "members": [{"member": "bare AlN(10-10)", "r²SCAN+rVV10": -2.431, "rev-vdW-DF2": -2.142, "PBEsol": -2.296, "HSE06+D3(BJ)": -2.191}, {"member": "bare CoSi₂(111), ending in a Si–Co–Si trilayer", "note": "Its own record lists a doubt.", "r²SCAN+rVV10": -4.16, "rev-vdW-DF2": -3.611, "RPBE": -2.914}, {"member": "bare GaAs(110)", "r²SCAN+rVV10": -2.468, "rev-vdW-DF2": -2.245, "PBEsol": -2.506, "HSE06+D3(BJ)": -2.262}, {"member": "bare GaN(10-10)", "r²SCAN+rVV10": -2.296, "rev-vdW-DF2": -1.998, "PBEsol": -2.114, "HSE06+D3(BJ)": -1.999}, {"member": "bare Ge(100), with buckled dimers (p(2×2))", "note": "Its own record lists a doubt.", "r²SCAN+rVV10": -3.134, "rev-vdW-DF2": -2.932, "PBEsol": -3.156, "HSE06+D3(BJ)": -2.789}, {"member": "bare InAs(110)", "note": "Its own record lists a doubt, and the adatom is only metastable on the surface.", "r²SCAN+rVV10": -2.488, "rev-vdW-DF2": -2.271, "PBEsol": -2.535, "HSE06+D3(BJ)": -2.265}, {"member": "bare InP(110)", "note": "Its own record lists a doubt.", "r²SCAN+rVV10": -2.616, "rev-vdW-DF2": -2.367, "PBEsol": -2.597, "HSE06+D3(BJ)": -2.362}, {"member": "bare MgO(100)", "r²SCAN+rVV10": -1.343, "rev-vdW-DF2": -1.077, "PBEsol": -1.176, "HSE06+D3(BJ)": -1.156}, {"member": "bare NiAl(110)", "r²SCAN+rVV10": -3.654, "rev-vdW-DF2": -3.311, "RPBE": -2.603}, {"member": "bare NiSi(010), in the setting Pnma, whose b is the shortest axis", "note": "Its own record lists a doubt.", "r²SCAN+rVV10": -4.079, "rev-vdW-DF2": -3.723, "RPBE": -2.997}, {"member": "bare RuAl(110)", "note": "Its own record lists a doubt.", "rev-vdW-DF2": -3.372, "r²SCAN+rVV10": -3.672, "RPBE": -2.683}, {"member": "bare RuO₂(110)", "note": "Its own record lists a doubt.", "rev-vdW-DF2": -1.845, "r²SCAN+rVV10": -1.887, "RPBE": -1.146}, {"member": "bare Si(100), with buckled dimers (p(2×2))", "note": "Its own record lists a doubt.", "r²SCAN+rVV10": -3.75, "rev-vdW-DF2": -3.331, "PBEsol": -3.592, "HSE06+D3(BJ)": -3.392}, {"member": "bare TaC(100)", "r²SCAN+rVV10": -2.892, "rev-vdW-DF2": -2.704, "RPBE": -2.127}, {"member": "bare TiC(100)", "r²SCAN+rVV10": -2.44, "rev-vdW-DF2": -2.271, "RPBE": -1.556}, {"member": "bare TiN(100)", "note": "Its own record lists a doubt.", "r²SCAN+rVV10": -2.789, "rev-vdW-DF2": -2.546, "RPBE": -2.024}, {"member": "bare TiN(111), ending in Ti", "note": "Its own record lists a doubt.", "rev-vdW-DF2": -4.325, "r²SCAN+rVV10": -4.537, "RPBE": -3.587}, {"member": "bare WC(0001), ending in W", "r²SCAN+rVV10": -4.153, "rev-vdW-DF2": -3.766, "RPBE": -3.031}, {"member": "bare ZrN(100)", "note": "Its own record lists a doubt.", "r²SCAN+rVV10": -3.528, "rev-vdW-DF2": -3.22, "RPBE": -2.696}, {"member": "bare anatase TiO₂(101)", "note": "Its own record lists a doubt.", "r²SCAN+rVV10": -0.803, "rev-vdW-DF2": -0.557, "PBEsol": -0.745, "HSE06+D3(BJ)": -0.612}, {"member": "bare cubic TaN(100), distorted", "note": "Its own record lists a doubt.", "rev-vdW-DF2": -2.994, "r²SCAN+rVV10": -3.268, "RPBE": -2.341}, {"member": "bare monoclinic HfO₂(-111)", "r²SCAN+rVV10": -1.49, "rev-vdW-DF2": -1.14, "PBEsol": -1.246, "HSE06+D3(BJ)": -1.176}, {"member": "bare monoclinic ZrO₂(-111)", "r²SCAN+rVV10": -1.428, "rev-vdW-DF2": -1.097, "PBEsol": -1.197, "HSE06+D3(BJ)": -1.143}, {"member": "bare rutile TiO₂(110)", "r²SCAN+rVV10": -1.037, "rev-vdW-DF2": -0.759, "PBEsol": -0.82, "HSE06+D3(BJ)": -0.801}, {"member": "bare tetragonal W₂N(001), of the β-Mo₂N type", "note": "Its own record lists a doubt.", "rev-vdW-DF2": -3.934, "r²SCAN+rVV10": -4.223, "RPBE": -3.107}, {"member": "bare wurtzite ZnO(10-10)", "r²SCAN+rVV10": -1.765, "rev-vdW-DF2": -1.474, "PBEsol": -1.531, "HSE06+D3(BJ)": -1.414}, {"member": "bare α-Al₂O₃(0001)", "r²SCAN+rVV10": -1.225, "rev-vdW-DF2": -1.015, "PBEsol": -1.01, "HSE06+D3(BJ)": -0.961}, {"member": "bare α-quartz SiO₂(0001), closed by siloxane bridges", "r²SCAN+rVV10": -0.277, "rev-vdW-DF2": -0.169, "PBEsol": -0.069, "HSE06+D3(BJ)": -0.259}, {"member": "bare β-Mo₂N(001)", "note": "Its own record lists a doubt.", "rev-vdW-DF2": -3.758, "r²SCAN+rVV10": -3.983, "RPBE": -2.907}, {"member": "bare β-Si₃N₄(0001)", "r²SCAN+rVV10": -2.783, "rev-vdW-DF2": -2.476, "PBEsol": -2.853, "HSE06+D3(BJ)": -2.504}, {"member": "bare θ-TaN(0001), ending in Ta", "note": "Its own record lists a doubt.", "rev-vdW-DF2": -4.333, "r²SCAN+rVV10": -4.724, "RPBE": -3.62}], "agreement": {"margin": 0.02, "all methods": {"on_each_member's_sign": {"agree": 31, "disagree": 0}, "on_each_pair's_order": {"agree": 447, "disagree": 6, "too_close_to_tell": 12}}, "rev-vdW-DF2 against r²SCAN+rVV10": {"on_each_member's_sign": {"agree": 31, "disagree": 0}, "on_each_pair's_order": {"agree": 450, "disagree": 5, "too_close_to_tell": 10}, "mean_difference": 0.276, "mean_absolute_difference_as_percent_of_the_mean_size": 10.0, "mean_absolute_difference_in_changes_between_members_as_percent_of_their_mean_size": 7.5}, "PBEsol against r²SCAN+rVV10": {"on_each_member's_sign": {"agree": 16, "disagree": 0}, "on_each_pair's_order": {"agree": 119, "disagree": 0, "too_close_to_tell": 1}, "mean_difference": 0.118, "mean_absolute_difference_as_percent_of_the_mean_size": 7.2, "mean_absolute_difference_in_changes_between_members_as_percent_of_their_mean_size": 12.0}, "HSE06+D3(BJ) against r²SCAN+rVV10": {"on_each_member's_sign": {"agree": 16, "disagree": 0}, "on_each_pair's_order": {"agree": 117, "disagree": 0, "too_close_to_tell": 3}, "mean_difference": 0.253, "mean_absolute_difference_as_percent_of_the_mean_size": 12.9, "mean_absolute_difference_in_changes_between_members_as_percent_of_their_mean_size": 8.3}, "RPBE against r²SCAN+rVV10": {"on_each_member's_sign": {"agree": 15, "disagree": 0}, "on_each_pair's_order": {"agree": 99, "disagree": 2, "too_close_to_tell": 4}, "mean_difference": 0.977, "mean_absolute_difference_as_percent_of_the_mean_size": 27.1, "mean_absolute_difference_in_changes_between_members_as_percent_of_their_mean_size": 19.5}}}]}